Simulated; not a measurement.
{"formula": "La6Al3Se14", "space_group": "P3", "property": "orbital make-up of the electronic states", "method": {"name": "r²SCAN+rVV10, with Löwdin's projections of the states", "program": "our DFT code", "known_error": "In our tests on 61 crystals, our DFT code and VASP agreed within 0.05 eV on a centre and 1 point on a share nine times in ten, but another choice of orbitals often changes a share by 10 to 60% of itself, and typically moves a centre by 0.1 eV, or by 0.3 for an early metal's d and 0.7 for a metal's p."}, "notes": ["Our DFT code projects the states on free atoms' orbitals, made orthogonal by Löwdin's method, and our own script averages over energy, so counts and shares are approximate.", "A shell's centre is the mean energy of the middle 80% of its filled states, over all its element's atoms, and its marks are the means around their 10% and 90% points. Its count includes its share of the bonds, so a formally empty shell has one too.", "Energies are from the Fermi level, and states are counted down to −12 eV, or −17 for La 5d, Al 3p and Se 4p. A shell may have gaps between its marks, so its centre is a mean and needn't be a level. Weight in a distant band can pull a mark far out, and the centre too.", "Densities of states are of both spins, and are converged to about 5%, except beside narrow peaks and in dips. Those at the Fermi level are averaged over about 0.1 eV, so beside a steep edge they take in its tail.", "The rest of the states lies in shells that aren't named, such as most elements' outer s, or in no orbital, as between the atoms. Most metals' empty p shells aren't projected on, so their neighbours' counts and shares take in part of that weight.", "The d shell of La is wide enough to take in part of the neighbours' states, so its weight in the filled states and at the Fermi level can be too high.", "The f shell of La is empty in the free atom, so its count is mixed in from other states, and its weight in the filled states and at the Fermi level depends much on the projection.", "These states are calculated without spin–orbit coupling, which would split Se 4p."], "caution": "The crystal's structure or ground state is in some doubt; see the notes after the results.", "values": {"filled_shells": {"La 5d": {"electrons_per_atom": 1.8, "centre_eV": null, "lower_mark_eV": null, "upper_mark_eV": -0.8}, "La 4f": {"electrons_per_atom": 0.2, "centre_eV": -1.22, "lower_mark_eV": -3.9, "upper_mark_eV": -0.3}, "Al 3p": {"electrons_per_atom": 1.7, "centre_eV": null, "lower_mark_eV": null, "upper_mark_eV": -1.6}, "Se 4p": {"electrons_per_atom": 4.6, "centre_eV": -1.86, "lower_mark_eV": -3.9, "upper_mark_eV": -0.5}}, "states_at_the_fermi_level_per_eV_per_atom": 0.33, "mean_states_per_eV_per_atom_in_ranges_from_the_fermi_level": {"−1.5 to 0 eV": 0.95, "−0.3 to 0 eV": 0.62, "0 to 0.3 eV": 0.14, "0 to 1.5 eV": 0.029}, "shares_at_the_fermi_level_percent": {"Se 4p": 89, "La 5d": 4, "La 4f": 3, "Al 3p": 1, "the rest": 3}, "states_at_the_fermi_level_per_eV_per_atom_of_its_element": {"La 5d": 0.045, "La 4f": 0.042, "Al 3p": 0.023, "Se 4p": 0.49}}, "structure": {"cell": {"a": 10.626, "c": 6.151}, "sites": [["La", "3d", 0.0339, 0.4742, 0], ["La", "3d", 0.2978, 0.1934, 0.5001], ["Al", "1a", 0, 0, 0.0849], ["Al", "1b", "1/3", "2/3", 0.5896], ["Al", "1c", "2/3", "1/3", 0.7298], ["Se", "1a", 0, 0, 0.7052], ["Se", "1b", "1/3", "2/3", 0.2087], ["Se", "3d", 0.0894, 0.239, 0.2264], ["Se", "3d", 0.186, 0.7584, 0.7302], ["Se", "3d", 0.4306, 0.2416, 0.9622], ["Se", "3d", 0.5185, 0.0959, 0.4986]], "relaxed_in": "r²SCAN+rVV10", "starting_structure": "a calculated one from the Alexandria database"}, "ground_state": {"method": "r²SCAN+rVV10", "program": "our DFT code", "energy_above_hull_meV_per_atom": 32, "magnetic_order": "none"}, "notes_on_the_results": {"notes": ["Part of La 5d lies far down, among the s bands, which pull its lower mark down to −11.1 eV, and can pull its centre too, which comes out at −2.98 eV, so neither is given as a value.", "Part of Al 3p lies far down, among the s bands, which pull its lower mark down to −12.7 eV, and can pull its centre too, which comes out at −5.84 eV, so neither is given as a value.", "Within 1.5 eV of the Fermi level the density of states, per eV and atom and averaged over about 0.1 eV, is highest (1.20) at −1.35 eV. Within 1.5 eV of the Fermi level it is lowest (0.000) at +1.30 eV.", "The remaining notes are on the crystal's structure and ground state.", "The ground state's Fermi level lies about 0.3 eV below a gap of about 1.9 eV, with 1 hole between them for every 23 atoms. A functional without exact exchange, or a high symmetry, can spread out a carrier that the real crystal traps."]}, "run_times": {"this_property": ["Our DFT code, r²SCAN+rVV10 single point with density of states (23 atoms, 96 k-points, 539-point k-mesh for the density of states): 2.0 min on 16 vCPUs (AMD EPYC)."]}}